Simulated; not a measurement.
{"formula": "MgAu4Al", "space_group": "C2/m", "property": "surface energy and work function", "of": {"face": "(1 1 -2)", "termination": "MgAu4Al, with MgAu4Al at 2.37 Å beneath it as cut"}, "method": {"name": "r²SCAN on a slab", "program": "dft", "known_error": "In our r²SCAN tests, work functions were 0.2 eV too low on average and up to 0.7 (37 faces of 16 crystals), and five elements' mean surface energies within 21% of measurement; compounds' are untested."}, "notes": ["The surface stress is rough: in our test on one face of a metal, it went from 0.8 to 1.9 N/m with the mesh and the thickness.", "The cut breaks 18.6 Au–Au (2.90 to 3.28 Å), 9.3 Au–Al (2.64 to 2.75 Å), 9.3 Mg–Au (2.79 to 2.89 Å) and 2.3 Mg–Mg (3.28 Å) bonds per nm², for the two new faces together.", "The slab is bare and stoichiometric. A learned potential (PET-OMat) chose its cut and starting positions, from which r²SCAN relaxed it. A reconstruction may have been missed, and no other thickness was tried.", "The values leave out spin–orbit coupling."], "values": {"surface_energy_J_per_m2": 0.83, "work_function_eV": 4.57, "tensile_surface_stress_averaged_over_directions_N_per_m": 2.6, "outer_atoms_move_out_from_slab_middle_A": {"Au": {"least": -0.05, "greatest": 0.08}, "Al": -0.06, "Mg": 0.07}}, "structure": {"cell": {"a": 9.701, "b": 3.276, "c": 6.841, "beta": 110.85}, "sites": [["Mg", "2a", 0, 0, 0], ["Au", "4i", 0.3316, 0, 0.1819], ["Au", "4i", 0.3547, 0, 0.6596], ["Al", "2c", 0, 0, 0.5]], "relaxed_in": "r²SCAN", "starting_structure": "a guess, made by putting other elements into another crystal's structure, and relaxing or resizing it with learned potentials", "slab": {"atoms": 30, "thickness_A": 11.8, "surface_cell": {"a": 5.12, "b": 8.42, "gamma": 85.1}}}, "ground_state": {"method": "r²SCAN", "program": "dft", "energy_above_hull_meV_per_atom": 7, "magnetic_order": "none"}, "run_times": {"this_property": ["The learned potential PET-OMat, first guess at the structure, which DFT may not use (6 atoms): 9 s on 4 vCPUs (AMD EPYC).", "The learned potential PET-OMat, screening and relaxations of candidate slabs, 3 runs (at most 112 atoms): from 35 s (1 face) to 5.5 min (15 faces) on 16 vCPUs (AMD EPYC), summing to 6.9 min.", "r²SCAN relaxation in a fixed cell, 4 runs (cell with vacuum, 5 steps): from 85 s (30 atoms, 40 k-points) to 3.0 min (36 atoms, 33 k-points) on 16 vCPUs (Intel Xeon), summing to 7.3 min.", "r²SCAN single point, 8 runs: from 15 s (6 atoms, 2,156 k-points) to 2.1 min (36 atoms, 68 k-points, cell with vacuum) on 16 vCPUs, summing to 7.7 min.", "Together these used 5.8 vCPU-hours.", "These runs were for 4 cuts of its faces together."]}}